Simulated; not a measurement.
{"material": "amorphous SiO₂/largely crystalline HfO₂ with an oxide layer of 75% Al and 25% Zr", "family": "dipole layers between amorphous silica and largely crystalline hafnia", "design": {"dopant": "Al", "codopant": "Zr", "share": 25}, "added_cations_1e14_per_cm2": {"Al": 5.44, "Zr": 1.81}, "method": "Learned potentials made this structure. NEP89 quenched the two films, and PET-MAD relaxed them, and then, with every mass set to 25 u, melted the middle of the stack at 5000 K, held it at 3200 K for 4.5 ps, cooled it to 1400 K in 9 ps and then to 100 K, and relaxed it. r²SCAN at 500 eV (PAW, Γ point, dipole correction) then relaxed it for up to 12 steps, towards 0.12 eV/Å. Atoms tagged 0 stayed where the potentials put them, and those tagged 2 moved as one body. The undoped stacks' and crystalline oxides' values were calculated beforehand in the DFT code, with the same PAW files. A threshold shift is the vacuum step of a blank, which is the same stack with a layer of HfO₂, less this stack's.", "check_against_measurements": "This method missed its check: for six elements, differences between mean shifts were 0.32 V off, where 0.25 was allowed and predicting no change gives 0.44. That supports a large change's direction, and not its size. The other quantities are unchecked. Measured with Al alone, in other stacks: +40 mV for each 10¹⁴/cm² (Suarez-Segovia et al., IEEE Electron Device Letters), and +0.12 V for 0.56 nm of its oxide (Zheng et al., IEEE Transactions on Electron Devices, 2022). No measured shift was compared for Zr.", "limits": "There is no silicon channel, gate metal or fixed charge, and the layer was put at the interface by hand. The potentials have no explicit long-range electrostatics. PET-MAD's energies favour large dipoles more than r²SCAN's do, so it probably exaggerates differences between layers. The slab's free faces can set its gap. The melt's height is fixed by an assumed volume for each oxide, which the added thickness mostly repeats.", "note": "This is one small glass. Its step scatters from glass to glass by 0.6 to 1.2 V, depending on the layer, so only the mean of many is a prediction. A state's shares are as the DFT code divides it among the atoms, and another division would give other shares.", "zero_of_the_shifts": "The blank only adds HfO₂ to HfO₂, which should shift nothing, yet its vacuum step lies 0.26 ± 0.05 V from that of the stack with no layer, for an unknown cause. So the zero of these shifts is unsure by about that much, and those from the blank were mostly more negative than the measured ones.", "threshold_shift_of_all_cells_V": {"mean": 0.137, "standard_error": 0.077, "cells": 126, "mean_from_the_stack_with_no_layer": 0.397}, "r2SCAN": {"vacuum_step_hafnia_less_silica_eV": -1.688, "slab_gap_eV": 3.809, "highest_filled_state_shares": {"O": 0.94, "Si": 0.0, "Hf": 0.01, "Al": 0.04, "Zr": 0.01}, "lowest_empty_state_shares": {"O": 0.41, "Si": 0.0, "Hf": 0.57, "Al": 0.0, "Zr": 0.01}, "threshold_shift_V": 0.273, "largest_force_left_eV_per_angstrom": 0.089, "dopants": {"Al": {"effective_coordination_number": 3.75, "oxygen_bond_angstrom": 1.759, "share_of_its_oxygens_on_Si": 0.32, "share_of_its_oxygens_on_Hf": 0.47}, "Zr": {"effective_coordination_number": 4.43, "oxygen_bond_angstrom": 2.057, "share_of_its_oxygens_on_Si": 0.0, "share_of_its_oxygens_on_Hf": 0.67}}, "Si_O_Si_bridges": 44, "oxygens_on_one_Si": 8, "O_O_bonds": 0}, "structure_from_the_learned_potentials": {"cell_angstrom": [10.5, 10.5, 29.0], "elements": "O O O O O Si Si O Si Si Si O Si Si O O O Si O Si Si O O Si Si Si O O O O O Si O O O O O O O O Si O O O Si O O O O O O O O Si O O O Si Si O Si Si Si O Si O Si O O O O O Hf O O O Hf O Hf O O O O O O O Hf O O O Hf Hf O O O O Hf O O O O O O Hf Hf O Hf O Hf O O Hf O O Hf Hf O O Hf O Hf O Hf O Hf O Hf O O Hf O Hf O O Hf O O O O O O O Hf Hf O Al O O O O O O O Al O Zr O Al Zr Al Al O O O Al", "tags": "101011000000111100101101001100010011001110100001010111001011010010110110211222221212112212212221212111111112222111222112211211122212121221211211111111111111111111111", "positions_angstrom": [[9.811, 7.358, 10.921], [6.463, 9.793, 5.425], [8.178, 5.78, 12.413], [7.145, 3.904, 5.806], [5.183, 3.371, 15.599], [9.399, 0.727, 9.224], [5.062, 9.721, 6.263], [4.737, 3.018, 6.349], [2.286, 0.317, 6.343], [1.471, 7.931, 7.612], [6.609, 5.971, 8.698], [3.157, 4.156, 8.079], [4.005, 4.547, 11.738], [9.617, 5.853, 11.593], [1.228, 8.048, 9.196], [3.202, 4.314, 13.188], [5.326, 6.929, 8.324], [5.747, 4.28, 6.541], [5.307, 5.405, 12.198], [3.699, 2.698, 7.539], [0.328, 8.551, 10.443], [4.624, 3.185, 11.128], [3.79, 0.089, 5.707], [6.677, 4.012, 15.837], [8.681, 3.822, 6.374], [6.807, 9.943, 8.692], [10.025, 9.928, 10.007], [4.065, 8.292, 11.411], [4.597, 8.189, 6.153], [6.177, 4.528, 8.092], [0.676, 4.201, 8.718], [3.841, 2.069, 10.24], [8.748, 3.639, 7.994], [8.982, 10.395, 5.486], [0.387, 5.484, 12.484], [6.832, 5.959, 10.247], [1.889, 9.407, 7.054], [8.011, 6.479, 7.978], [9.772, 2.16, 9.906], [7.752, 0.652, 9.237], [2.177, 4.118, 9.391], [4.516, 2.015, 8.758], [4.372, 1.677, 13.521], [9.978, 0.842, 7.702], [9.97, 1.032, 6.086], [5.452, 10.163, 7.802], [8.366, 7.775, 5.663], [2.312, 2.619, 10.04], [2.732, 6.909, 7.36], [1.412, 8.827, 11.608], [0.962, 0.732, 5.479], [2.54, 7.18, 13.373], [3.794, 0.705, 11.071], [2.76, 8.467, 12.426], [9.45, 2.54, 5.727], [2.49, 1.681, 7.216], [6.492, 7.695, 12.253], [7.912, 9.303, 6.004], [5.624, 8.813, 11.447], [6.305, 9.095, 9.997], [9.066, 6.73, 6.718], [6.715, 6.146, 11.829], [4.341, 6.862, 7.014], [4.889, 5.607, 6.109], [4.281, 0.4, 12.615], [9.337, 5.275, 6.036], [9.732, 3.67, 9.287], [5.689, 10.13, 12.389], [0.046, 7.358, 7.048], [2.877, 5.063, 10.603], [9.365, 4.734, 10.426], [7.828, 9.237, 7.638], [9.566, 9.477, 22.035], [1.413, 4.085, 17.712], [4.112, 4.228, 18.039], [0.178, 0.728, 21.755], [6.897, 7.727, 23.126], [5.746, 2.477, 23.565], [4.306, 2.475, 22.046], [2.938, 9.469, 23.508], [9.191, 9.576, 19.855], [0.494, 5.978, 23.571], [1.931, 7.104, 17.588], [5.746, 5.981, 23.565], [6.54, 0.943, 17.72], [9.258, 2.444, 19.897], [6.898, 4.228, 23.131], [2.936, 5.972, 23.519], [3.981, 9.555, 19.916], [0.179, 4.226, 21.758], [9.563, 2.478, 22.038], [2.82, 7.722, 19.477], [2.901, 0.726, 21.56], [5.426, 4.225, 21.749], [2.937, 2.468, 23.524], [6.596, 4.237, 17.55], [9.564, 5.978, 22.034], [4.072, 2.428, 19.877], [0.494, 2.475, 23.575], [9.439, 4.286, 18.044], [6.772, 5.935, 19.621], [5.963, 9.073, 15.921], [6.784, 9.358, 19.141], [5.272, 2.518, 18.167], [0.227, 5.94, 18.254], [7.78, 2.898, 15.672], [10.499, 9.632, 18.221], [5.428, 7.724, 21.74], [4.309, 5.974, 22.045], [2.904, 7.713, 21.559], [8.185, 2.481, 23.503], [7.991, 7.652, 19.333], [8.636, 0.252, 15.075], [4.05, 5.978, 19.861], [1.646, 7.723, 23.144], [1.644, 4.222, 23.151], [8.154, 4.227, 21.546], [1.498, 5.888, 19.754], [5.298, 5.949, 18.072], [8.154, 0.732, 21.546], [6.895, 0.728, 23.128], [9.32, 5.968, 19.894], [2.732, 0.679, 19.427], [8.185, 9.478, 23.496], [2.709, 4.194, 19.474], [1.555, 2.475, 19.735], [7.794, 0.724, 19.378], [2.901, 4.215, 21.567], [0.495, 9.475, 23.572], [4.311, 9.474, 22.037], [6.967, 5.417, 15.138], [1.646, 0.723, 23.146], [1.517, 9.327, 19.479], [0.182, 7.728, 21.75], [7.952, 4.273, 19.431], [5.746, 9.477, 23.558], [8.186, 5.981, 23.498], [9.188, 0.876, 17.838], [8.156, 7.725, 21.543], [6.74, 2.58, 19.593], [4.344, 7.869, 18.115], [5.424, 0.727, 21.744], [0.09, 2.487, 18.331], [7.016, 7.404, 15.519], [10.469, 2.426, 16.189], [8.869, 1.629, 15.982], [0.337, 9.388, 16.314], [0.663, 10.162, 14.078], [9.676, 7.704, 18.102], [4.016, 0.878, 17.82], [8.742, 7.995, 14.92], [4.602, 6.403, 16.177], [3.161, 9.245, 16.12], [3.879, 3.022, 14.46], [1.324, 0.776, 17.852], [1.863, 0.126, 15.483], [3.201, 9.839, 13.281], [3.316, 7.544, 16.52], [5.333, 9.726, 17.61], [1.319, 3.563, 15.929], [1.762, 5.6, 13.547], [2.497, 2.364, 15.36], [1.395, 5.067, 15.141], [7.068, 7.127, 17.495], [9.715, 9.455, 14.886]]}, "structure_after_r2SCAN": {"cell_angstrom": [10.5, 10.5, 29.0], "elements": "O O O O O Si Si O Si Si Si O Si Si O O O Si O Si Si O O Si Si Si O O O O O Si O O O O O O O O Si O O O Si O O O O O O O O Si O O O Si Si O Si Si Si O Si O Si O O O O O Hf O O O Hf O Hf O O O O O O O Hf O O O Hf Hf O O O O Hf O O O O O O Hf Hf O Hf O Hf O O Hf O O Hf Hf O O Hf O Hf O Hf O Hf O Hf O O Hf O Hf O O Hf O O O O O O O Hf Hf O Al O O O O O O O Al O Zr O Al Zr Al Al O O O Al", "tags": "101011000000111100101101001100010011001110100001010111001011010010110110211222221212112212212221212111111112222111222112211211122212121221211211111111111111111111111", "positions_angstrom": [[9.662, 7.443, 10.8], [6.463, 9.793, 5.425], [8.141, 5.866, 12.373], [7.145, 3.904, 5.806], [4.721, 3.744, 15.464], [9.356, 0.777, 9.203], [5.062, 9.721, 6.263], [4.737, 3.018, 6.349], [2.286, 0.317, 6.343], [1.471, 7.931, 7.612], [6.609, 5.971, 8.698], [3.157, 4.156, 8.079], [3.965, 4.644, 11.639], [9.518, 5.934, 11.452], [1.196, 8.058, 9.185], [3.044, 4.438, 13.016], [5.326, 6.929, 8.324], [5.747, 4.28, 6.541], [5.244, 5.473, 12.167], [3.699, 2.698, 7.539], [0.236, 8.596, 10.368], [4.618, 3.271, 11.098], [3.79, 0.089, 5.707], [6.191, 4.523, 15.575], [8.681, 3.822, 6.374], [6.807, 9.943, 8.692], [9.949, 9.965, 9.961], [4.009, 8.425, 11.276], [4.597, 8.189, 6.153], [6.177, 4.528, 8.092], [0.676, 4.201, 8.718], [3.846, 2.129, 10.232], [8.748, 3.639, 7.994], [8.982, 10.395, 5.486], [0.366, 5.578, 12.209], [6.777, 6.082, 10.257], [1.889, 9.407, 7.054], [8.011, 6.479, 7.978], [9.756, 2.19, 9.91], [7.714, 0.706, 9.184], [2.168, 4.152, 9.366], [4.516, 2.015, 8.758], [4.139, 1.757, 13.576], [9.978, 0.842, 7.702], [9.97, 1.032, 6.086], [5.452, 10.163, 7.802], [8.366, 7.775, 5.663], [2.317, 2.678, 10.058], [2.732, 6.909, 7.36], [1.298, 8.9, 11.535], [0.962, 0.732, 5.479], [2.524, 7.296, 13.204], [3.813, 0.787, 11.078], [2.691, 8.586, 12.271], [9.45, 2.54, 5.727], [2.49, 1.681, 7.216], [6.351, 7.764, 12.322], [7.912, 9.303, 6.004], [5.564, 8.912, 11.449], [6.334, 9.162, 10.046], [9.066, 6.73, 6.718], [6.653, 6.227, 11.848], [4.341, 6.862, 7.014], [4.889, 5.607, 6.109], [4.181, 0.48, 12.648], [9.337, 5.275, 6.036], [9.721, 3.688, 9.275], [5.594, 10.184, 12.467], [0.046, 7.358, 7.048], [2.876, 5.166, 10.498], [9.238, 4.788, 10.328], [7.828, 9.237, 7.638], [8.887, 10.041, 21.673], [0.831, 4.6, 17.388], [3.518, 4.805, 17.686], [-0.5, 1.292, 21.393], [6.218, 8.291, 22.764], [5.067, 3.041, 23.203], [3.627, 3.04, 21.683], [2.259, 10.033, 23.146], [8.533, 10.16, 19.503], [-0.185, 6.542, 23.209], [1.361, 7.605, 17.214], [5.067, 6.545, 23.203], [5.898, 1.488, 17.357], [8.601, 2.995, 19.531], [6.219, 4.792, 22.769], [2.258, 6.536, 23.157], [3.342, 10.121, 19.544], [-0.5, 4.79, 21.396], [8.884, 3.042, 21.676], [2.196, 8.273, 19.112], [2.222, 1.29, 21.198], [4.747, 4.79, 21.387], [2.258, 3.032, 23.162], [6.06, 4.816, 17.248], [8.886, 6.542, 21.672], [3.417, 2.997, 19.51], [-0.185, 3.039, 23.213], [8.848, 4.841, 17.697], [6.135, 6.507, 19.295], [5.39, 9.607, 15.576], [6.151, 9.907, 18.747], [4.65, 3.073, 17.784], [-0.389, 6.498, 17.903], [7.324, 3.45, 15.402], [9.855, 10.194, 17.909], [4.748, 8.288, 21.378], [3.63, 6.538, 21.682], [2.225, 8.278, 21.197], [7.506, 3.045, 23.141], [7.355, 8.209, 18.956], [8.206, 0.84, 14.575], [3.405, 6.53, 19.512], [0.967, 8.287, 22.782], [0.965, 4.786, 22.789], [7.475, 4.791, 21.184], [0.855, 6.449, 19.405], [4.713, 6.507, 17.741], [7.475, 1.296, 21.184], [6.216, 1.292, 22.766], [8.674, 6.522, 19.532], [2.107, 1.248, 19.075], [7.506, 10.042, 23.134], [2.094, 4.755, 19.114], [0.899, 3.039, 19.414], [7.139, 1.29, 18.999], [2.222, 4.779, 21.205], [-0.184, 10.039, 23.21], [3.632, 10.038, 21.675], [6.413, 5.902, 14.807], [0.967, 1.288, 22.784], [0.883, 9.857, 19.126], [-0.497, 8.292, 21.388], [7.329, 4.836, 19.073], [5.067, 10.041, 23.196], [7.507, 6.545, 23.136], [8.558, 1.442, 17.449], [7.477, 8.289, 21.181], [6.095, 3.141, 19.234], [3.761, 8.392, 17.79], [4.745, 1.292, 21.381], [-0.533, 3.05, 17.999], [6.417, 7.932, 15.132], [9.981, 2.926, 15.836], [8.382, 2.139, 15.596], [-0.295, 9.946, 16.008], [0.261, 10.546, 13.763], [9.088, 8.265, 17.783], [3.379, 1.458, 17.464], [8.164, 8.541, 14.614], [4.103, 6.97, 15.824], [2.616, 9.779, 15.915], [3.526, 3.191, 14.295], [0.698, 1.32, 17.543], [1.285, 0.617, 15.259], [3.054, 9.918, 13.165], [2.763, 8.043, 16.174], [4.679, 10.279, 17.225], [0.887, 3.985, 15.648], [1.683, 5.776, 13.298], [2.031, 2.72, 15.109], [1.149, 5.453, 14.874], [6.511, 7.644, 17.126], [9.196, 9.962, 14.503]]}, "run_times": ["melt and quench of 2 cells with the learned potential PET-MAD, 64 runs (165 atoms): 2,112 to 6,407 s each on 4 vCPUs (AMD EPYC, Intel Xeon).", "r²SCAN relaxation, 128 runs (165 atoms): 99 to 1,020 s each on 16 vCPUs (AMD EPYC, Intel Xeon).", "HSE06 single point, 3 runs (165 atoms): 383 to 416 s each on 16 vCPUs (AMD EPYC)."]}